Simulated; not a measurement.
{"property": "charge levels of a point defect", "host": "wurtzite ZnO", "formula": "ZnO", "space_group": "P6_3mc", "defect": "In on a site of Zn", "symbol": "In_Zn", "method": "The defects' values and the gaps are calculated by DFT, and not measured. The main ones are the hybrid HSE06's, with PBE0's and r²SCAN's beside them where those were obtained. The program is the DFT code, a plane-wave PAW code, at 420 eV, with one mean-value k-point in each supercell. In every functional the cell is held at r²SCAN's lattice, and the host's sites and the distances between them are r²SCAN's. At each charge r²SCAN relaxed many starts in the small cell (sites, bonds made or broken, spins and random moves), and the best of those in the main cell. HSE06 then relaxed the best few at the charges that might be stable, with further starts where a carrier might settle on one atom. PBE0, whose gap is wider, relaxed HSE06's lowest states again. Charged cells have Kumagai and Oba's correction (Phys. Rev. B 89, 195205), by our own code, with the static permittivity. Band edges are the perfect crystal's in the same functional, a hybrid's from a coarse mesh plus r²SCAN's change to a fine one, and they aren't shifted to the measured gap. As a check of the size, r²SCAN's lowest structures were relaxed again in the large cell. There is no spin–orbit coupling, dispersion term or vibrational energy. Each run's spin is collinear and fixed. Open shells with no net spin were tried only on dangling bonds in a covalent crystal, or where some moments had turned over by themselves. Holes on separate anions were mostly tried only with parallel spins, so their net spin is undecided.", "known_error": "Against 60 measured levels of pairs, most of them in Si and none a deep one in an oxide, this method's HSE06 missed by 0.09 eV on average and by at most 0.42, so close levels or spins may be in the wrong order, and 14 of the 60 came out metastable or at or beyond a band's edge. Against 18 measured binding energies HSE06 missed by 0.21 eV on average and by at most 0.74, nearly always binding too strongly. Other functionals' values weren't checked against measurements. Levels in wide-gap oxides and nitrides are probably less sure, since they move with the share of exact exchange. The large cell moved about 95% of r²SCAN's levels and bindings by 0.09 eV or less, though it tends to move a layered host's further. Searching 61 defects again, with three times the random moves, found a lower state in HSE06 for 5 of them, by 0.2 to 0.5 eV, and at 7 of 183 stable charges.", "definitions": "Each charge has the lowest sites, shape and spin that were found for it, so a level may join states on unlike sites. Levels are thermodynamic. Stable charges, structures and unlabelled values are HSE06's. A level at or just beyond an edge is of a localised state, and may lie inside the real gap, above all where HSE06's is too narrow. Another functional's values are for the same charges, from its own valence band, and may lie outside its own gap. They're left out where no such state was obtained in it, or its lowest isn't counted. A state isn't counted if a carrier has over 30% of its weight spread on the far half of the atoms, so shallow, hydrogen-like levels are missing, and such a donor or acceptor shows as charged across the gap. Nor is one in which the host breaks down at an extreme charge, by joining its anions with more holes than the parts bring or by further atoms leaving their sites, though most that have a milder charge's shape do count, as do most pairs with v_O at +2. Such states weren't searched in full. A state's energy is its cell's less the perfect cell's, with its electrons exchanged at the valence band's top and no reservoir for its atoms. Its nearest atoms are in Å from its middle. An atom's moment is the spin in its share of the cell, which can be a neighbour's dangling bond's. A small v is a vacancy.", "notes_with_values_in_HSE06_unless_they_name_another_method": [], "band_gap_eV": {"HSE06": 2.53, "PBE0": 3.21, "r2SCAN": 1.24}, "stable_charges_in_HSE06": [1], "charge_transition_levels": [], "states": [{"method": "HSE06", "charge": 1, "stable_for_fermi_levels_eV": [0.0, 2.53], "net_spin_μB": 0, "structure": "One In lies on a 4-fold site of Zn, with 4 O at 2.04 to 2.06 Å.", "energy_eV": {"HSE06": -2284.349}, "of_which_Kumagai_Oba_correction_eV": 0.27, "nearest_atoms": ["In 0.00 0.00 0.00", "O 1.69 0.98 -0.61", "O 0.00 -1.95 -0.62", "O -1.69 0.98 -0.61", "O 0.00 0.00 2.06"]}], "search": {"charges_tried": [-1, 0, 1], "r2SCAN_relaxations_in_the_small_cell": 164, "r2SCAN_relaxations_in_the_main_cell": 5, "HSE06_relaxations": 1}, "host_crystal": {"lattice": "relaxed in r²SCAN", "primitive_cell_Å": ["3.2351 0.0000 0.0000", "-1.6176 2.8017 0.0000", "0.0000 0.0000 5.2112"], "atoms_Å": ["Zn 0.0000 1.8678 5.2096", "Zn 1.6176 0.9339 2.6040", "O 0.0000 1.8678 1.9767", "O 1.6176 0.9339 4.5823"], "static_permittivity_in_r2SCAN_xx_yy_zz": [8.8, 8.8, 9.7], "supercells": {"small": {"atoms": 72, "nearest_image_Å": 10}, "main": {"atoms": 140, "nearest_image_Å": 12.4, "matrix": [[2, 4, -1], [1, -3, -1], [-4, -3, -1]], "k_point": [0.23, -0.23, 0.25]}, "large": {"atoms": 280, "nearest_image_Å": 16}}}, "run_times": ["search of many r²SCAN relaxations, four at a time, in the small cell, 3 runs (72 atoms): 511 to 857 s each on 16 vCPUs (AMD EPYC).", "r²SCAN relaxation, in the main cell, 6 runs: 40 to 95 s each on 8 vCPUs (AMD EPYC).", "HSE06 band edges, in the primitive cell (4 atoms): 8 s on 32 vCPUs (AMD EPYC).", "r²SCAN band edges, in the primitive cell, 2 runs (4 atoms): 5 to 10 s each on 32 vCPUs (AMD EPYC).", "HSE06 relaxation, in the main cell, 2 runs: 5 to 6 s each on one H100.", "r²SCAN relaxation, in the large cell: 57 s on 32 vCPUs (AMD EPYC).", "r²SCAN relaxation, in the large cell: 5 s on one H100.", "PBE0 relaxation, in the main cell, 2 runs: 5 s each on one H100.", "PBE0 band edges, in the primitive cell (4 atoms): 7 s on 32 vCPUs (AMD EPYC)."]}